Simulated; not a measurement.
{"formula": "YMoSi", "space_group": "Pnma", "property": "electric field gradients and quadrupole couplings", "method": {"name": "r²SCAN", "program": "dft", "known_error": "In our tests on 74 crystals, 83 quadrupole couplings of various elements lay typically 10% from the measured ones, and within 25% four times in five, though small ones can be far off."}, "notes": ["The gradients are for atoms at rest. Vzz is the tensor's principal value of largest size. A coupling is the size of eQVzz/h, for the isotope's tabulated quadrupole moment Q (Stone, IAEA, INDC(NDS)-0833, 2021)."], "caution": "Some of these results are doubtful; see the notes after them.", "values": {"sites": {"Y": {"Vzz_1e21_V_per_m2": 2.23, "asymmetry": 0.37}, "Mo": {"Vzz_1e21_V_per_m2": 6.34, "asymmetry": 0.77, "Vzz_axis": "along b", "isotope": "95Mo", "quadrupole_coupling_size_MHz": 3.37, "highest_NQR_line_MHz": 0.927}, "Si": {"Vzz_1e21_V_per_m2": 0.55, "asymmetry": 0.6}}}, "structure": {"cell": {"a": 7.281, "b": 3.718, "c": 8.49}, "sites": [["Y", "4c", 0.0428, 0.25, 0.1663], ["Mo", "4c", 0.1185, 0.25, 0.5521], ["Si", "4c", 0.2648, 0.25, 0.8665]], "relaxed_in": "r²SCAN", "starting_structure": "a calculated one from the Alexandria database"}, "ground_state": {"method": "r²SCAN", "program": "dft", "energy_above_hull_meV_per_atom": 45, "magnetic_order": "none"}, "notes_on_the_results": {"notes": ["By Löwdin's projections, Mo's d orbitals hold 5.32 electrons, and dxy + dx²−y² − (dxz + dyz)/2 − dz² is +0.09, with z along the axis of Vzz. These counts move charge from anions to cations, so they compare only between sites with like neighbours, and to about 0.03 electron. A positive imbalance makes Vzz more positive, but uneven p orbitals, which aren't counted, often outweigh it.", "At Y and Si, a coarser mesh of k-points may change the gradient by up to a quarter, or by 0.04 × 10²¹ V/m² where it is small."]}, "run_times": {"this_property": ["r²SCAN single point with electric field gradients, 2 runs (12 atoms): 9 s (840 k-points) and 9 s (396 k-points) on 16 vCPUs (AMD EPYC).", "r²SCAN single point (12 atoms, 396 k-points): 16 s on 16 vCPUs (AMD EPYC).", "Together these used 9.1 vCPU-minutes."]}}